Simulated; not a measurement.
{"formula": "BaLaPt8B2", "space_group": "P6/mmm", "property": "optical response and colour of a metal", "method": {"name": "r²SCAN", "program": "dft", "known_error": "In our tests on 21 metals, its reflectance near 633 nm missed the measured one by 4 percentage points in the median, but by 19 to 28 in copper, TiN and AuAl₂, and in an earlier test by 38 in VN."}, "notes": ["The spectrum is that of independent particles, without local fields or spin–orbit coupling. The free electrons' damping isn't calculated, but taken as 0.1 eV. The transitions between bands are smeared by 0.1 eV, and their lifetimes, which would smooth peaks and dips, are left out.", "A reflectance is a flat surface's at normal incidence, and the colour is that of its mirror reflection in daylight. They and ε are means over polarisations. The film is free-standing and has that mean ε, and the sunlight is AM1.5G. The sphere is far smaller than the wavelength, and a value for a range is a mean over photon energy.", "r²SCAN misplaces the f levels of La, so the transitions from or to them are unreliable.", "The lowest plasmon is taken as the first energy at which ε₁ rises through zero with an ε₂ under 2, or under 5 if that zero is sharp."], "structure": {"cell": {"a": 5.569, "c": 7.593}, "sites": [["Ba", "1a", 0, 0, 0], ["La", "1b", 0, 0, 0.5], ["Pt", "2d", "1/3", "2/3", 0.5], ["Pt", "6i", 0.5, 0, 0.2001], ["B", "2c", "1/3", "2/3", 0]], "relaxed_in": "r²SCAN", "starting_structure": "a calculated one from the Open Quantum Materials Database"}, "values": {"unscreened_plasma_energy_of_free_electrons_eV": 3.67, "least_unscreened_plasma_energy_over_polarisations_eV": 2.59, "polarisation_of_plasmon_and_onset": "along c", "lowest_plasmon_eV": null, "interband_onset_eV": null, "reflectance_percent": {"450 nm": 51, "550 nm": 55, "633 nm": 58, "650 nm": 58}, "permittivity_at_633_nm": {"ε1": -1.8, "ε2": 24}, "interband_ε2": {"0.5 eV": 41, "0.75 eV": 30, "1 eV": 35, "1.25 eV": 37, "1.5 eV": 32, "2 eV": 23, "3 eV": 16, "5 eV": 7.0}, "plasmonic_quality_−ε1/ε2_at_633_nm": 0.07, "colour_CIELAB": {"L*": 79, "a*": 2, "b*": 4, "C*": 4}, "sunlight_absorbed_by_an_opaque_piece_percent": 41, "daylight_through_a_10_nm_film_percent": 23, "width_of_hyperbolic_range_eV": 0.0, "absorption_of_a_small_sphere_in_water_um2_per_um3": {"400 to 700 nm": 14, "700 to 1350 nm": 4.0}, "mean_interband_ε2_from_800_to_2500_nm": 34}, "ground_state": {"method": "r²SCAN", "program": "dft", "energy_above_hull_meV_per_atom": 33, "magnetic_order": "none"}, "notes_on_the_results": {"notes": ["The free electrons' plasma energy is 3.67 eV (2.6 across c and 5.2 along c). The plasmon is given for light polarised along c, where the crystal conducts best. That polarisation's ε₁ first rises through zero at 4.76 eV, but with an ε₂ of 5.3 that is too damped to count as a plasmon. That polarisation has no plasmon up to 24 eV.", "Up to 8 eV, the mean ε₂ of the transitions between bands has a local peak of 37 at 1.2 eV. For light polarised along c, the ε₂ of the transitions between bands is already over 1 at 0.3 eV, the lowest energy that is looked at, so no onset is given.", "At 633 nm, by axis, ε is 0.38 + 24i across c and −6.2 + 24i along c. Depending on the polarisation, it reflects 56% across c and 62% along c, a contrast of 5 points by the unrounded values.", "The absorption of a small sphere of it in water has no strong, clear peak between 0.5 and 5 eV, but rises to 60 μm² per μm³ by 5 eV. The sphere's plasmon needs ε₁ near −3.5 and a small ε₂.", "From 0.37 eV to 2.00 eV, ε₁ is negative for one polarisation and positive for another, and that is the widest of several such stretches. But to count as hyperbolic it has to be larger in size than ε₂ in both, and no such range is 0.05 eV wide. Within that stretch it comes nearest at 0.69 eV, where ε is 28 + 29i across c and −55 + 45i along c."]}, "run_times": {"this_property": ["r²SCAN single point with independent-particle optics (12 atoms, 384 k-points, 205 bands, k·p interpolation between the k-points): 4.7 min on 4 vCPUs (Intel Xeon)."]}}